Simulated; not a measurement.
{"formula": "Ag2BiScSe4", "space_group": "P2/m", "property": "elastic stiffness", "method": {"name": "r²SCAN, from the stresses under strains of about 1% with the atoms relaxed, at 0 K", "program": "dft", "known_error": "In our tests of r²SCAN on semiconductors and insulators without moments, the bulk modulus was typically 6% from the measured one (167 crystals), and the shear modulus 4%, mostly too high (57)."}, "notes": ["The constants are the independent ones, in Voigt's notation, with x along a and y in the plane of a and b.", "The first three moduli are a polycrystal's, as Hill's means of Reuss's and Voigt's bounds, and they give the sound speeds and the Debye temperature. The hydrostatic bulk modulus is a single crystal's, in the limit of zero pressure. The minimum conductivity is Cahill's estimate of what vibrations alone would carry in the same solid fully disordered, at high temperature, and isn't the crystal's.", "An elastically stable crystal can still have unstable vibrations.", "The values leave out spin–orbit coupling.", "The remaining notes are on the crystal's structure and ground state.", "r²SCAN puts Cu's and Ag's filled d levels too high, so such a compound's gap is typically 0.6 to 1.1 eV too narrow, and can close.", "With spin–orbit coupling a gap in r²SCAN is usually too narrow, so it needn't be nearer the real one than the gap without."], "values": {"bulk_modulus_GPa": 63.8, "shear_modulus_GPa": 19.3, "young_modulus_GPa": 52.5, "poisson_ratio": 0.36, "elastically_stable": true, "elastic_constants_GPa": {"C11": 75.7, "C12": 45.1, "C13": 52.8, "C22": 110, "C23": 49.9, "C33": 101, "C44": 30.6, "C55": 16.8, "C66": 13.0, "C15": 2.3, "C25": 4.5, "C35": -10.9, "C46": -4.1}, "density_g_per_cm3": 6.93, "hydrostatic_bulk_modulus_GPa": 62.8, "bulk_modulus_bounds_GPa": [62.8, 64.8], "shear_modulus_bounds_GPa": [17.2, 21.4], "universal_anisotropy_index": 1.3, "bulk_over_shear_modulus": 3.31, "young_moduli_along_x_y_z_GPa": [41.6, 74.9, 50.0], "linear_compressibilities_along_x_y_z_per_TPa": [8.32, 4.07, 3.54], "longitudinal_sound_speed_km_per_s": 3.59, "transverse_sound_speed_km_per_s": 1.67, "mean_sound_speed_km_per_s": 1.88, "debye_temperature_K": 195, "minimum_lattice_thermal_conductivity_W_per_m_K": 0.47}, "structure": {"cell": {"a": 6.968, "b": 4.046, "c": 7.096, "beta": 109.87}, "sites": [["Ag", "1a", 0, 0, 0], ["Ag", "1f", 0, 0.5, 0.5], ["Bi", "1e", 0.5, 0.5, 0], ["Sc", "1g", 0.5, 0, 0.5], ["Se", "2m", 0.2508, 0, 0.7313], ["Se", "2n", 0.2623, 0.5, 0.267]], "relaxed_in": "r²SCAN", "starting_structure": "a calculated one from the Alexandria database"}, "ground_state": {"method": "r²SCAN", "program": "dft", "energy_above_hull_meV_per_atom": 35, "magnetic_order": "none"}, "run_times": {"this_property": ["r²SCAN relaxation in a fixed cell for the elastic constants, 9 runs (8 atoms, 250 k-points): from 14 s (3 steps) to 28 s (4 steps) on 16 vCPUs (AMD EPYC), summing to 2.9 min."]}}